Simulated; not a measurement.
{"formula": "TiGeO4", "space_group": "Cmmm", "property": "Seebeck coefficient against doping and temperature", "of": {"carriers": "holes"}, "method": {"name": "Boltzmann equation at a constant relaxation time, on r²SCAN's bands with spin–orbit coupling", "program": "The DFT code and BoltzTraP2 26.3.1"}, "notes": ["Each mass is that of one parabolic band with as many holes and the same conductivity or Seebeck coefficient.", "The values without an axis are for grains of all orientations side by side.", "While one sign of carrier conducts, the coefficient depends on how the relaxation time changes with energy, and not on its length. The second set of values has scattering in proportion to the density of states, which in doped crystals missed measurements by more, nearly always falling short, and sometimes had the wrong sign.", "Doping only moves the Fermi level in the static crystal's bands, which is crude at 10²¹ per cm³. Phonon drag and polarons are left out, and whether the crystal can be so doped or so heated isn't calculated.", "The remaining notes are on the crystal's structure and ground state.", "The gap in r²SCAN is typically 20 to 30% too narrow, by our tests."], "caution": "Some of these results are doubtful; see the notes after them.", "values": {"net_doping_per_cm3": [1e+18, 1e+19, 1e+20, 1e+21], "seebeck_coefficient_microvolt_per_K": {"300 K": [563, 366, 179, 53], "600 K": [654, 456, 263, 100], "900 K": [710, 512, 316, 140]}, "seebeck_coefficient_with_scattering_by_density_of_states_microvolt_per_K": {"300 K": [517, 321, 139, 30], "600 K": [605, 407, 215, 61], "900 K": [655, 457, 262, 90]}, "seebeck_coefficient_by_axis_microvolt_per_K": {"a": {"300 K": [561, 364, 177, 50], "600 K": [650, 452, 258, 95], "900 K": [704, 506, 310, 134]}, "b": {"300 K": [564, 367, 180, 53], "600 K": [655, 457, 263, 100], "900 K": [710, 512, 316, 139]}, "c": {"300 K": [564, 367, 181, 56], "600 K": [659, 461, 267, 106], "900 K": [717, 519, 324, 149]}}, "conductivity_over_relaxation_time_1e18_per_ohm_m_s": {"300 K": [0.016, 0.16, 1.6, 15], "600 K": [0.016, 0.16, 1.6, 15], "900 K": [0.015, 0.15, 1.5, 14]}, "conductivity_over_relaxation_time_by_axis_1e18_per_ohm_m_s": {"a": {"300 K": [0.017, 0.17, 1.7, 15], "600 K": [0.016, 0.16, 1.6, 14], "900 K": [0.015, 0.15, 1.5, 14]}, "b": {"300 K": [0.02, 0.2, 2.0, 19], "600 K": [0.02, 0.2, 2.0, 19], "900 K": [0.019, 0.19, 1.9, 18]}, "c": {"300 K": [0.012, 0.12, 1.2, 11], "600 K": [0.012, 0.12, 1.2, 11], "900 K": [0.011, 0.11, 1.1, 11]}}, "undoped_seebeck_coefficient_microvolt_per_K": {"900 K": -366}, "undoped_seebeck_coefficient_with_scattering_by_density_of_states_microvolt_per_K": {"900 K": -765}, "undoped_seebeck_coefficient_by_axis_microvolt_per_K": {"a": {"900 K": -289}, "b": {"900 K": 101}, "c": {"900 K": -696}}, "undoped_conductivity_over_relaxation_time_1e18_per_ohm_m_s": {"900 K": 0.00013}, "undoped_conductivity_over_relaxation_time_by_axis_1e18_per_ohm_m_s": {"a": {"900 K": 0.00012}, "b": {"900 K": 0.0001}, "c": {"900 K": 0.00017}}, "undoped_carriers_of_each_sign_per_cm3": {"900 K": 2800000000000000.0}, "fermi_level_below_the_valence_band_top_eV": {"300 K": [-0.1, -0.04, 0.03, 0.2], "600 K": [-0.26, -0.14, -0.02, 0.19], "900 K": [-0.45, -0.27, -0.08, 0.16]}, "conductivity_mass_in_electron_masses": {"300 K": [1.7, 1.7, 1.7, 1.9], "600 K": [1.8, 1.8, 1.8, 1.9], "900 K": [1.9, 1.9, 1.9, 2.0]}, "seebeck_mass_in_electron_masses": {"300 K": [1.7, 1.7, 1.7, 1.8], "600 K": [1.7, 1.7, 1.7, 1.8], "900 K": [1.8, 1.8, 1.8, 1.8]}, "highest_power_factor_over_relaxation_time_1e10_W_per_m_K2_s": {"300 K": 5.5, "600 K": 15, "900 K": 28}, "doping_at_that_power_factor_per_cm3": {"300 K": 2e+20, "600 K": 6e+20, "900 K": 1e+21}, "seebeck_coefficient_at_that_power_factor_microvolt_per_K": {"300 K": 131, "600 K": 134, "900 K": 140}, "gap_of_these_bands_eV": 1.71}, "structure": {"cell": {"a": 6.384, "b": 6.42, "c": 2.894}, "sites": [["Ti", "2a", 0, 0, 0], ["Ge", "2c", 0.5, 0, 0.5], ["O", "4h", 0.2002, 0, 0.5], ["O", "4i", 0, 0.3098, 0]], "relaxed_in": "r²SCAN", "starting_structure": "a calculated one, made by putting other elements into a structure from the Materials Project or the Crystallography Open Database and relaxing it with the learned potential PET-OMat"}, "ground_state": {"method": "r²SCAN", "program": "dft", "energy_above_hull_meV_per_atom": 15, "magnetic_order": "none"}, "notes_on_the_results": {"notes": ["The bands have a gap of 1.71 eV, against a gap of 1.71 eV without spin–orbit coupling.", "Within 0.3 eV of their top, the valence bands have maxima at Γ (one valley).", "The sums count the calculated bands' states within 1.2 eV of the band edges, with BoltzTraP2's limit on the Fermi function's argument (fd._FD_XMAX) set to 60. For the second set, our script finds the mean squared velocity at each energy in bins of 0.005 meV, on up to eight randomly shifted k-meshes.", "BoltzTraP2 interpolated the bands from 181 k-points that symmetry leaves distinct, and misses further points near the edges by about 1 meV. As a check, the sums were repeated with those further points in the interpolation, with other random shifts. That changes the given tables of Seebeck coefficients and conductivities by 1% or less, with a coefficient's size taken as at least 86 μV/K and at most 500.", "The undoped values hang on the gap, and the coefficient above all on the assumption that electrons and holes have the same relaxation time. At 900 K they hold only for a perfect crystal, since a real one's defects can outnumber so few carriers. At 300 and 600 K so few carriers cross the gap that they aren't given.", "The highest power factor is sought among the dopings of 10¹⁷ to 10²¹ per cm³ that give the coefficient the carriers' own sign, and leave the Fermi level within 0.5 eV of the gap. At 900 K it is still rising at one of those limits."], "on_the_method": {"known_error": "In our only tests with gaps over 1 eV in r²SCAN, on three oxides and TiCoSb, whose gaps reach 2.2 eV, it fell short of all 14 measured coefficients, typically by a third."}}, "run_times": {"this_property": ["r²SCAN+SOC single point with band energies (6 atoms, 144 k-points, bands at 105 k-points): 6 s on 16 vCPUs (AMD EPYC).", "r²SCAN+SOC single point with band energies, 2 runs (6 atoms, 144 k-points): 10 s (bands at 31 k-points) and 12 s (bands at 69 k-points) on 4 vCPUs (AMD EPYC).", "BoltzTraP2, band interpolation and Boltzmann transport, 2 runs (6 atoms, 5 bands): 19 s (181 irreducible k-points) and 20 s (205 irreducible k-points) on 4 vCPUs (AMD EPYC).", "BoltzTraP2, band interpolation and search for valleys (6 atoms, 5 bands, 181 irreducible k-points): 4 s on 4 vCPUs (AMD EPYC).", "Together these used 5.9 vCPU-minutes."]}}